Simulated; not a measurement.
{"formula": "InAl3P4", "space_group": "P-43m", "property": "point defect", "of": {"defect": "Mg on In's site"}, "method": {"name": "DD-RSH-CAM supercell at one k-point, with the atoms relaxed from where r²SCAN left them after a search in PBEsol, and corrected for its size, with r²SCAN's changes of energy in a larger supercell of 96 atoms", "program": "VASP 6.6.1, with our DFT code for the band gap and the permittivities, and pydefect 0.10.1 for the correction", "known_error": "Four deep acceptors' levels were 0.4 to 1.2 eV deeper than measured; those tests had no larger supercell and no relaxation in the hybrid."}, "notes": ["Charges from +1 to −1 were calculated, in a supercell of 48 atoms whose images lie 9.7 Å apart. There, at one mean-value k-point, away from Γ, VASP relaxed eight defect structures with PBEsol, and then, with r²SCAN, the best at each charge that the defect held. A relaxation stops, often at its first step in the second functional, once it is predicted to gain under 4 meV more in the first or 8 meV in the second, and that gain is counted. One that runs out of steps may have up to 50 meV left. The size correction (after Kumagai and Oba) uses a static permittivity of 10.2.", "Only the nearest neighbours are listed, so longer bonds may be left out.", "The remaining notes are on the crystal's structure and ground state.", "The gap in r²SCAN is typically 20 to 30% too narrow, by our tests."], "values": {"host_band_gap_eV": 2.56, "stable_charges": [0, -1], "transition_levels": [{"charges": "0/-1", "above_valence_band_eV": 0.25, "below_conduction_band_eV": 2.31}], "capture_of_a_carrier": {"charge_before": 0, "captures": "electron", "zero_phonon_line_eV": 2.31, "relaxation_energy_eV": 0.37, "mean_phonon_energy_meV": 38, "huang_rhys_factor": 9.9, "classical_barrier_to_nonradiative_capture_eV": 2.52, "emission_peak_if_radiative_eV": 1.94, "emission_width_at_300_K_eV": 0.35}}, "structure": {"cell": {"a": 5.58}, "sites": [["In", "1a", 0, 0, 0], ["Al", "3c", 0, 0.5, 0.5], ["P", "4e", 0.261, 0.261, 0.261]], "relaxed_in": "r²SCAN", "starting_structure": "an ordered model of a disordered alloy, made by putting other elements into a structure from the Materials Project or the Crystallography Open Database and relaxing it with the learned potential PET-OMat"}, "ground_state": {"method": "r²SCAN", "program": "our DFT code", "energy_above_hull_meV_per_atom": 12, "magnetic_order": "none"}, "notes_on_the_results": {"notes": ["VASP then relaxed the perfect cell and three of the defect's structures in DD-RSH-CAM, on the same lattice. The perfect cell's atoms hardly moved. The valence-band top is the perfect cell's highest level, moved by r²SCAN's step from its k-point to the true top, and the gap of 2.6 eV is DD-RSH-CAM's by our DFT code. DD-RSH-CAM's share of exact exchange falls from 100% at short range to 13% at long range, which is the inverse of the crystal's electronic permittivity, and is half way between at 0.4 Å.", "With r²SCAN, VASP also relaxed the states that are stable or nearly so in a larger supercell, of 96 atoms whose images lie 13.7 Å apart, and corrected them likewise. That changed their energies by 0.00 eV at −1. DD-RSH-CAM wasn't run in that cell, and its energies at those charges are given the same changes.", "As the Fermi level rises through the gap, the defect's charge goes from 0 to −1. (0/−1) lies 0.25 eV above the valence-band top and 2.31 eV below the conduction-band bottom. No positive state was found to be stable in the gap (though the crossing (+1/0) lies only 0.48 eV inside the valence band).", "Counting from the valence-band top, the study from r²SCAN's energies, in HSE06's gap of 2.4 eV, has (0/−1) shallow, about 0.14 eV from the valence-band top by a hydrogen-like model.", "At a charge of −1, it has 4 P at 2.47 Å, where In had 4 P at 2.52 Å. At a charge of 0, with one unpaired electron and 51% of the atoms' spin on one P, it has 4 P at 2.46 to 2.73 Å, where In had 4 P at 2.52 Å.", "At a charge of +1 it can rearrange, but the best such structure that was found misses being stable by 0.48 eV where it comes nearest: it has 4 P at 2.39 to 2.52 Å, where In had 4 P at 2.52 Å, and lies 0.4 Å off the site, and 2 P atoms have moved 0.9 to 1.0 Å off their sites.", "The defect's own relaxation in DD-RSH-CAM gained 0.01 eV at +1, 0.07 eV at 0 and 0.00 eV at −1.", "At a charge of 0 the defect can capture an electron from the conduction-band bottom, which frees 2.31 eV. The atoms then move, by 1.6 amu^½ Å in mass-weighted distance, and give 0.37 eV to phonons, so the emission peaks at 1.94 eV. Of that relaxation, 0.04 eV is the correction for the cell's size, mostly for the ions' polarisation beyond it. The motion and its forces are only those within the cell. By the forces that set off that motion, the phonons' mean energy is 38 meV, and so the Huang–Rhys factor is 9.9. That makes the band 0.28 eV wide at half its height in the cold, and 0.35 eV at 300 K. The two states' parabolas cross 2.5 eV up, which is the classical barrier to capture without light. Any error in DD-RSH-CAM's gap passes into these energies. Stiff modes rule the phonons' mean energy, so the Huang–Rhys factor is a lower bound. This hybrid's light wasn't checked against measurement."]}, "run_times": {"this_property": ["Our DFT code, r²SCAN DFPT permittivity and Born charges with their ground state (8 atoms, 5×5×5 k-mesh, 5×5×5 k-mesh for the density and further k-points of its own for the field's response): 13 s on 4 vCPUs (AMD EPYC).", "Our DFT code, RPA@r²SCAN dielectric matrix at one q-point with its ground state (8 atoms, 4 k-points, 725 empty bands, 150 eV screening cutoff): 9 s on 16 vCPUs (AMD EPYC).", "Our DFT code, DD-RSH-CAM single point (8 atoms, 54 k-points): 12 s on 16 vCPUs (AMD EPYC).", "Our DFT code, r²SCAN single point (8 atoms, 54 k-points): 6 s on 4 vCPUs (AMD EPYC).", "Our DFT code, HSE06 single point (8 atoms, 54 k-points): 10 s on 16 vCPUs (AMD EPYC).", "Our DFT code, r²SCAN single point with band energies (8 atoms, 108 k-points, bands at 4 k-points): 5 s on 4 vCPUs (AMD EPYC).", "Our DFT code, r²SCAN DFPT Γ-point phonons, permittivity and Born charges with their ground state (8 atoms, 5×5×5 k-mesh, 5×5×5 k-mesh for the density and further k-points of its own for the field's response): 13 s on 16 vCPUs (AMD EPYC).", "pydefect, finite-size charge corrections, 12 runs: 1 to 2 s each on 4 vCPUs, summing to 22 s.", "Its runs, timed or not, include those on the perfect crystal, and the semilocal search for the defect's structures."]}}